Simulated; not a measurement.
{"formula": "Ba2FeTeO6", "space_group": "C2/m", "property": "refractive index and optical absorption", "method": {"name": "r²SCAN+U by independent particles, moved to HSE06's gap, without excitons, local fields, phonons or spin–orbit coupling", "program": "dft", "known_error": "We have no test on magnets, and in our tests on 54 other crystals with direct gaps over 1.2 eV, it missed the refractive index measured below the gap by 3% on average."}, "notes": ["In a magnet one shift for all transitions is crude, and those within an ion's own shell, which colour many such crystals, are missing. If p, d or f levels of Te form a band edge, spin–orbit coupling mixes them, which can brighten a weak or forbidden transition, though not one that parity forbids, and can shrink the spread between polarisations.", "The onsets share the error of HSE06's gap. In our tests on 44 magnetic insulators of 3d metals, HSE06 missed the measured gap, mostly an edge of absorption, by 0.7 eV on average, and was usually too wide.", "The remaining notes are on the crystal's structure and ground state.", "In our tests on oxides, the gap in r²SCAN with a U missed measured ones by 0.5 eV on average, and was about as often too wide as too narrow.", "r²SCAN+U can choose the wrong magnetic order, or give one to a crystal that really has none.", "With a U, an order of the d orbitals can distort a crystal far more than it really does."], "values": {"refractive_index_at_long_wavelengths": 1.99, "electronic_permittivity": 3.96, "refractive_index_at_589_nm": 2.04, "refractive_index_at_589_nm_by_polarisation": {"at 4° from b": 2.02, "at 36° from c": 2.04, "at 54° from a": 2.06}, "birefringence_at_long_wavelengths": 0.027, "birefringence_at_589_nm": 0.042, "abbe_number": null, "onset_of_direct_absorption_at_1_per_μm_eV": 2.9, "onset_above_band_gap_eV": 0.45, "onset_of_direct_absorption_at_10_per_μm_eV": 4.67, "direct_absorption_at_589_nm_per_μm": 0, "efficiency_of_an_ideal_solar_cell_0.5_μm_thick_by_direct_absorption_percent": 5.6}, "structure": {"cell": {"a": 10.162, "b": 5.891, "c": 10.12, "beta": 108.84}, "sites": [["Ba", "4i", 0.1277, 0, 0.386], ["Ba", "4i", 0.2867, 0, 0.8457], ["Fe", "4i", 0.4003, 0, 0.2103], ["Te", "2a", 0, 0, 0], ["Te", "2d", 0, 0.5, 0.5], ["O", "4i", 0.1833, 0, 0.1348], ["O", "4i", 0.3867, 0, 0.6218], ["O", "8j", 0.0557, 0.2316, 0.893], ["O", "8j", 0.1158, 0.2713, 0.6197]], "relaxed_in": "r²SCAN+U (U = 2.5 eV on Fe)", "starting_structure": "a calculated one from the Alexandria database"}, "ground_state": {"method": "r²SCAN+U", "program": "dft", "energy_above_hull_meV_per_atom": 37, "magnetic_order": "antiferromagnetic"}, "notes_on_the_results": {"notes": ["Every transition is moved up by 0.50 eV, which makes the least direct gap 2.53 eV, as in HSE06. The band gap in HSE06 is 2.45 eV, and without phonons nothing is absorbed between the two.", "The transition across r²SCAN+U's least direct gap is weak: its Kane energy 2|p|²/m is 0.09 eV, as a mean over polarisations. The first transition at that point whose mean Kane energy is 1 eV or more lies 2.22 eV higher.", "Direct absorption that is under 1 per μm, but can still matter in a thick piece, begins at the least direct gap of 2.53 eV.", "Some polarisation reaches 1 per μm at 2.68 eV, and at 3.91 eV all of them do, a spread of 1.23 eV. The first polarisation lies at 43° from a and the last at 28° from b, 78° apart. In between, the strongest absorption falls back to 0.58 per μm, at 3.44 eV.", "Up to 10 eV, the mean ε₂, smoothed by 0.1 eV, has a peak of 0.33 at 3.2 eV.", "The mean index rises by 0.0538 from 656 to 486 nm, for an Abbe number of 19.4, which doesn't count, since the crystal absorbs at or near those wavelengths.", "Sunlight (AM1.5G) offers 6.9 mA/cm² above the band gap of 2.45 eV, of which a film 500 nm thick on a mirror, with no reflection at its front, absorbs 2.9 by direct transitions. With only the radiative loss of a perfect absorber with that gap, a film's efficiency would be 5.6%.", "The remaining notes are on the crystal's structure and ground state.", "The crystal's relaxation began in space group R-3m with 20 atoms in the primitive cell, and didn't keep that symmetry."]}, "run_times": {"this_property": ["HSE06 single point with band energies (40 atoms, 12 k-points, bands at 4 k-points, spin-polarised): 1.9 min on 32 vCPUs (AMD EPYC).", "r²SCAN+U single point with independent-particle optics, 2 runs (40 atoms, 96 k-points, spin-polarised): 6.2 min (1 k-point for the optics, 117 empty bands) and 78 min (182 empty bands, k·p interpolation between the k-points) on 16 vCPUs (AMD EPYC).", "Together these used 23 vCPU-hours."]}}